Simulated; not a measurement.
{"formula": "ZrC", "space_group": "Fm-3m", "property": "the elastic constants, and the bulk, shear and Young's moduli", "method": {"name": "small strains, starting from the crystal as relaxed in r²SCAN", "program": "VASP 6.6.1", "run_in": "r²SCAN", "as_run": ["VASP strained the relaxed crystal, in r²SCAN."], "in_general": "The cell is strained slightly along each independent direction, its atoms are relaxed, and the elastic constants are read from the stresses, in the ground state's own method and magnetic order. The moduli are Hill's means for a dense polycrystal at 0 K. They say how a perfect crystal gives at first, and nothing of when it yields or breaks. Our DFT code, VASP or ABINIT gives the forces and stresses, and our own scripts fit the constants to them. Outside our DFT code they also relax the atoms, and they correct VASP's stress for its cutoff."}, "notes": ["VASP strained the relaxed crystal, in r²SCAN."], "structure": {"cell": {"a": 4.712}, "sites": [["Zr", "4a", 0, 0, 0], ["C", "4b", 0.5, 0.5, 0.5]], "relaxed_in": "r²SCAN", "starting_structure": "a measured one from the Crystallography Open Database"}, "values": {"bulk_modulus_in_GPa": 230, "shear_modulus_in_GPa": 172, "Young's_modulus_in_GPa": 412}, "notes_on_the_results": {"notes": ["Elastic constants in GPa (atoms relaxed under strains of about 2%): C₁₁ = 472, C₁₂ = 109, C₄₄ = 165.", "A polycrystal, by Hill's mean: bulk modulus 230 GPa, shear modulus 172 GPa, Young's modulus 412 GPa, Poisson's ratio 0.20."]}, "run_times": {"this_calculation": ["The learned potential PET-OMat, finite-difference Hessian to precondition DFT's relaxation, 2 runs (2 atoms): 1 s each on 4 vCPUs (AMD EPYC).", "VASP, r²SCAN relaxation in a fixed cell for the elastic constants, 2 runs (2 atoms, 25×25×25 k-mesh, 1 step): 98 s to 3.5 min each on 16 vCPUs (AMD EPYC).", "Together these used 83 vCPU-minutes."]}}